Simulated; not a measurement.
{"formula": "MgAl2O4", "space_group": "Pnma", "property": "point defect", "of": {"defect": "interstitial Mg"}, "method": {"name": "r²SCAN supercell at one k-point, searched from several starting structures in PBEsol, corrected for its size, and set against HSE06's band edges", "program": "VASP 6.6.1, with our DFT code for the band edges and the permittivity, and pydefect 0.10.1 for the correction", "known_error": "This sort of defect wasn't checked systematically, but donors' levels deeper than 0.1 eV were 0.4 eV from measured ones on average, and anion vacancies' 0.6 eV; formation energies were 0.5 eV off for Schottky and Frenkel pairs, nearly all in halides, and a like calculation of neutral oxygen vacancies was 0.8 eV off."}, "notes": ["Charges from +2 to 0 were calculated, in a supercell of 112 atoms whose images lie 10.3 Å apart. There, at one mean-value k-point, away from Γ, VASP relaxed 17 defect structures with PBEsol, and then, with r²SCAN, the best at each charge that the defect held. A relaxation stops, often at its first step in the second functional, once it is predicted to gain under 4 meV more in the first or 8 meV in the second, and that gain is counted. One that runs out of steps may have up to 50 meV left. The size correction (after Kumagai and Oba) uses a static permittivity of 12 to 20 by axis.", "Only its likeliest places were calculated, so a lower one may have been missed. Only the nearest neighbours are listed, so longer bonds may be left out. HSE06 often makes so wide a gap too narrow, by a few tenths of an eV or, in the widest, by over 2 eV, so levels may lie further from one edge or both than is given, and one just inside the true gap may be missed. The edges' error also passes into the formation energies of charged states, and of those with a shallow or localised carrier.", "The remaining notes are on the crystal's structure and ground state.", "The measured crystal that matches it was made under high pressure, and may be only metastable at normal pressure.", "A real form can lie above another if it is made at high pressure or temperature. DFT can also misrank two forms, as r²SCAN puts rutile above anatase, and hcp Co above bcc.", "The gap in r²SCAN is typically 20 to 30% too narrow, by our tests."], "structure": {"cell": {"a": 8.661, "b": 2.784, "c": 9.932}, "sites": [["Mg", "4c", 0.2451, 0.25, 0.1524], ["Al", "4c", 0.0585, 0.25, 0.3834], ["Al", "4c", 0.0868, 0.25, 0.8967], ["O", "4c", 0.0883, 0.25, 0.5706], ["O", "4c", 0.2992, 0.25, 0.8315], ["O", "4c", 0.3799, 0.25, 0.5292], ["O", "4c", 0.4638, 0.25, 0.2838]], "relaxed_in": "r²SCAN", "starting_structure": "a measured one from the Crystallography Open Database"}, "values": {"host_band_gap_eV": 7.13, "stable_charges": [2, 1, 0], "further_charges_may_be_stable": true, "transition_levels": [{"charges": "+2/+1", "above_valence_band_eV": 5.43, "below_conduction_band_eV": 1.71}, {"charges": "+1/0", "above_valence_band_eV": 6.11, "below_conduction_band_eV": 1.03}], "formation_energy_with_fermi_level_at_valence_band_top_eV": {"+2": -2.73, "+1": 2.7, "0": 8.8}, "formation_energy_with_fermi_level_in_mid_gap_eV": 4.41, "growth_for_these_energies": {"favours_the_defect": "most", "chemical_potentials_from_elements_at_0_K_eV": {"Mg": -0.43}, "in_equilibrium_with": ["the phases into which the crystal would decompose, in its place", "elemental Al", "solid MgO from the Materials Project", "solid Mg₃Al₁₄O₂₄ from the Materials Project"]}, "opposite_growth": {"chemical_potentials_from_elements_at_0_K_eV": {"Mg": -4.85}, "in_equilibrium_with": ["the phases into which the crystal would decompose, in its place", "O₂ gas at 1000 K and 1 bar", "solid MgO from the Materials Project"], "adds_to_formation_energy_eV": 4.42}, "unpaired_electrons": {"+2": 0, "+1": 1, "0": 0}}, "ground_state": {"method": "r²SCAN", "program": "our DFT code", "energy_above_hull_meV_per_atom": 90, "magnetic_order": "none"}, "notes_on_the_results": {"notes": ["Aligned by the mean electrostatic potential, HSE06's valence-band top lies 0.88 eV below r²SCAN's, and its conduction-band bottom 0.03 eV above r²SCAN's, whose gap is 6.23 eV with the supercell's settings. Unless it is said below, a deep level stays put while those edges move, so its depth changes by that edge's shift.", "At a charge of +2, it has 5 O at 1.84 to 1.97 Å and 1 Mg at 2.23 Å. At a charge of +1, with one unpaired electron and 54% of the atoms' spin on one Mg and one Al, it has 6 O at 2.00 to 2.10 Å, and one Al atom has moved 2.7 Å away from it. At a charge of 0, it has 6 O at 2.02 to 2.09 Å, and one Al atom has moved 2.6 Å away from it.", "These energies put the crystal 49 meV per atom above its competing phases of other formulas, so it is taken as level with them, which narrows the chemical potentials' range or fixes them. From its element at 0 K, whatever else that would form, it costs 0.43 eV less.", "At a charge of +1 the defect can capture a hole from the valence-band top, which frees 5.43 eV. Its luminescence isn't settled, since the runs of the two charges have the added atom or a neighbour in quite different places, which may be other forms, or only other sites of the same kind, so these numbers are only for information. The atoms then move, and give 2.25 eV to phonons, so the emission peaks at 3.17 eV. Of that relaxation, 0.41 eV is the correction for the cell's size, mostly for the ions' polarisation beyond it. The motion and its forces are only those within the cell. By the forces that set off that motion, the phonons' mean energy is 60 meV, and so the Huang–Rhys factor is 37. That makes the band 0.87 eV wide at half its height in the cold, and 0.96 eV at 300 K. The two states' parabolas cross 1.1 eV up, which is the classical barrier to capture without light. Any error in HSE06's gap passes into these energies. The atoms' path between the two charges isn't known, so the phonons' energy, the Huang–Rhys factor and the barrier can't be trusted. The hole is taken from its band's edge, though by this method it first traps itself in this crystal, by 1.00 eV, which would lower the zero-phonon line by as much. In our tests in GaN, this method's emission peaks were 0.15 to 0.9 eV too low.", "No run was made at a negative charge, since the search stops where PBEsol shows no level of the defect's own for more electrons, so such a state isn't ruled out. At charges of +2 and 0, eight of the structures began with this Mg exchanged with a nearby Al. Low-lying results were relaxed at neighbouring charges too. The promising ones were relaxed with r²SCAN too, and were to count only where they lay over 0.05 eV below the best other structure. In VASP's runs with r²SCAN, those led to a lower structure than the rest of the search did, by 0.57 eV at +1 and 1.34 eV at 0. At +1 and 0 this Mg has taken the place of one Al, and lies 0.12 to 0.15 Å from that site. So the defect is there really Mg on Al's site, with an interstitial Al 2.74 to 2.79 Å away. At +1 that Al has 5 O at 1.82 to 1.88 Å. No barrier between the forms was calculated, so a higher one may persist, with other levels. Not every stable charge has that form, and a level between two forms holds only in equilibrium, since the atoms have to change places. Once this Mg has the site of one Al, and that atom lies about 3.2 Å away or more, the two are taken as separate defects, and aren't counted here. Those may together cost less.", "O₂ is taken as no richer than at 1000 K and 1 bar, and all else is at 0 K. With the Fermi level less than 1.36 eV above the valence-band top its energy is below zero, so it would form until it had pushed the Fermi level back.", "The remaining notes are on the crystal's structure and ground state.", "The crystal lies 90 meV per atom above another structure of this formula, a measured one (COD 9005807) in space group Fd-3m."]}, "run_times": {"this_property": ["Our DFT code, r²SCAN single point (28 atoms, 40 k-points): 9 s on 4 vCPUs (AMD EPYC).", "Our DFT code, HSE06 single point (28 atoms, 24 k-points): 32 s on 16 vCPUs (AMD EPYC).", "Our DFT code, r²SCAN single point with band energies (28 atoms, 108 k-points, bands at 4 k-points): 39 s on 4 vCPUs (Intel Xeon).", "Our DFT code, r²SCAN DFPT Γ-point phonons, permittivity and Born charges with their ground state (28 atoms, 40 k-points, further k-points of its own for the field's response): 45 s on 16 vCPUs (AMD EPYC).", "pydefect, finite-size charge corrections, 16 runs: 2 to 5 s each on 4 vCPUs, summing to 48 s.", "Its runs, timed or not, include those on the perfect crystal, and any on an element, but not those behind its hull of competing phases."]}}